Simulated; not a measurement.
{"formula": "Ba2CuMgMn2F14", "space_group": "P-1", "property": "spontaneous polarisation and its reversal", "method": {"name": "the symmetry of the structure as r²SCAN+U (U = 1.7 eV on Mn) relaxed it, within 0.03 Å", "program": "dft", "known_error": "A shallow polar well can be lost in this method, as that of SbSI, a real ferroelectric, was in our tests."}, "notes": ["The remaining notes are on the crystal's structure and ground state.", "r²SCAN+U can choose the wrong magnetic order, or give one to a crystal that really has none."], "caution": "The crystal's structure or ground state is in some doubt; see the notes after the results.", "values": {"spontaneous_polarisation_μC_per_cm2": 0}, "structure": {"cell": {"a": 5.259, "b": 7.296, "c": 14.598, "alpha": 86.81, "beta": 89.84, "gamma": 70.61}, "sites": [["Ba", "2i", 0.2419, 0.3715, 0.3734], ["Ba", "2i", 0.3777, 0.3629, 0.8773], ["Cu", "1a", 0, 0, 0], ["Cu", "1b", 0, 0, 0.5], ["Mg", "2i", 0.0328, 0.0304, 0.7503], ["Mn", "2i", 0.3689, 0.2403, 0.1278], ["Mn", "2i", 0.3936, 0.2321, 0.6244], ["F", "2i", 0.025, 0.0813, 0.374], ["F", "2i", 0.0924, 0.2729, 0.5443], ["F", "2i", 0.0966, 0.205, 0.2089], ["F", "2i", 0.0992, 0.3007, 0.729], ["F", "2i", 0.1131, 0.8875, 0.122], ["F", "2i", 0.1497, 0.4839, 0.0908], ["F", "2i", 0.2352, 0.1438, 0.012], ["F", "2i", 0.3423, 0.7784, 0.2865], ["F", "2i", 0.3428, 0.4909, 0.5986], ["F", "2i", 0.3666, 0.7134, 0.9529], ["F", "2i", 0.3708, 0.8367, 0.4909], ["F", "2i", 0.384, 0.995, 0.8341], ["F", "2i", 0.4065, 0.9844, 0.6586], ["F", "2i", 0.4785, 0.6377, 0.7725]], "relaxed_in": "r²SCAN+U (U = 1.7 eV on Mn)", "starting_structure": "a calculated one from the Materials Project"}, "ground_state": {"method": "r²SCAN+U", "program": "dft", "energy_above_hull_meV_per_atom": 26, "magnetic_order": "ferrimagnetic", "kind_of_order_is_decided_in_this_method": false}, "notes_on_the_results": {"notes": ["The polar starting structure relaxes into one that isn't polar, and so has nothing to reverse.", "The remaining notes are on the crystal's structure and ground state.", "The crystal's relaxation began in space group P1 with 40 atoms in the primitive cell, and ended within 0.03 Å of the higher symmetry of space group P-1.", "The magnetic order is undecided, since the lowest states are too close to rank with confidence.", "The crystal has moments on Cu, which has no U, and in our tests on such compounds the gap in r²SCAN+U was typically a third of HSE06's."]}}